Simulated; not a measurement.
{"molecule": "RuCpEt", "what": "The cross section and rate for the ionisation of (cyclopentadienyl)(ethyl)ruthenium by electrons, with its polarisability, in the gas", "formula": "C7H10Ru", "ligands": {"Cp": "cyclopentadienyl", "Et": "ethyl"}, "about": "Each species is calculated as one molecule in vacuum, in its lowest form found. Molecules are chosen to fill series, and some have never been made.", "note": "RuCpEt has 1 further Ru–C contact at a bonding distance (2.30 Å) and 1 further Ru–H contact at a bonding distance (1.82 Å).", "series": ["The ions of RuCpX, in the gas", "The ions of RuCpEt(CO)ₙ, in the gas"], "method": {"structure": "The lowest form found of the neutral, a singlet, from starts that the learned potential OrbMol-v2 proposed. It was relaxed in ωB97X-D3(BJ), in PySCF.", "cross_section": "The binary-encounter-Bethe (BEB) model of Kim and Rudd (Phys. Rev. A 50, 3954), a formula with no fitted constant, on the binding and kinetic energies of Hartree–Fock orbitals from PySCF 2.15.1. Those are in def2-TZVP. The level with the largest share (67%) of the orbital that ωB97X-D3(BJ)'s ion lacks is moved to ωB97M-V's vertical ionisation energy, as is any that lies above that, and the others keep Hartree–Fock's energies, which are often too deep. The rates depend strongly on those levels, so they're rougher than the peak. It's the total over all the ions that a collision gives, but leaves out excitation followed by autoionisation. Orbitals of like energies are listed together. Atoms beyond Ne have that basis uncontracted, and SBKJC core potentials, after Huo and Kim (Chem. Phys. Lett. 319, 576). Ionisation from those cores is left out.", "on_G₀W₀'s_levels": "The same sum, on ωB97X-D3(BJ)'s orbitals in that basis, with their binding energies from PySCF's G₀W₀ (density-fitted, by analytic continuation), and with no level moved. Each estimates a band of the photoelectron spectrum, without spin–orbit coupling, though beyond about 20 eV a real band often breaks up into satellites. Levels that DFT puts deeper than 40 eV only keep DFT's energies, and are marked so. A level's make-up is Löwdin's, in the free atoms' orbitals.", "dipole_and_polarisability": "ωB97M-V without its VV10 term, in PySCF, with all electrons in x2c-TZVPPall and diffuse functions. The polarisability is the electronic part alone, from the dipole in small static fields."}, "checks_against_measurements": ["On 1 measured peak cross section of a transition metal's compound, BEB on Hartree–Fock's levels is off by 0.30 Å² (2.0%), but that is too few to judge. BEB on G₀W₀'s levels is off by 9.7%.", "The rates, and the cross sections away from the peak, aren't checked.", "On 23 measured first photoelectron bands of transition metals' compounds (mostly closed shells), G₀W₀ is off by a mean of 0.25 eV (2.6%) and at most 0.7 eV, which passes the limit of 5% that was set beforehand. Their deeper levels aren't checked.", "On 16 measured polarisabilities (of hydrides, halides, three metallocenes and OsO4), ωB97M-V is off by a mean of 0.31 Å³ (3.6%), which passes the limit of 6% that was set beforehand, as do its trends. It had no case like this one, so this counts as unchecked."], "vertical_ionisation_energy_eV": {"ωB97M-V": 6.81, "PBE0-D3(BJ)": 6.72, "r²SCAN-D4": 6.67, "B2GP-PLYP-D3(BJ)": 6.87, "CCSD(T)": 6.89}, "Hartree–Fock_orbitals_[binding_eV,kinetic_eV,electrons]": [[7.8, 38.3, 2, "moved to the ionisation energy"], [9.2, 60.8, 2], [9.5, 56.0, 2], [9.9, 40.6, 2], [10.3, 57.7, 2], [10.5, 40.3, 2], [13.3, 28.3, 2], [13.8, 29.5, 2], [14.4, 34.4, 6], [15.2, 33.7, 2], [15.5, 33.3, 2], [16.0, 28.1, 2], [16.6, 25.1, 2], [19.4, 27.0, 2], [20.2, 35.7, 4], [22.1, 33.2, 2], [26.3, 41.4, 4], [27.6, 35.7, 2], [31.8, 39.2, 2], [59.1, 59.5, 6], [86.4, 37.1, 2], [305.6, 435.9, 14]], "BEB_cross_section_Å²": {"8 eV": 0.348, "10 eV": 1.05, "12 eV": 2.49, "15 eV": 4.79, "20 eV": 9.41, "30 eV": 16.1, "50 eV": 21.6, "70 eV": 22.7, "100 eV": 22.1, "200 eV": 17.6, "500 eV": 10.3, "1000 eV": 6.28}, "its_peak": {"eV": 73, "Å²": 22.8}, "BEB_rate_coefficient_for_Maxwellian_electrons_m³_per_s": {"kT = 2 eV": {"value": 1.4e-15, "with_the_methods'_highest_and_lowest_ionisation_energies": [1.4e-15, 1.5e-15]}, "kT = 3 eV": {"value": 7.9e-15, "with_the_methods'_highest_and_lowest_ionisation_energies": [7.7e-15, 8.2e-15]}, "kT = 5 eV": {"value": 3.9e-14, "with_the_methods'_highest_and_lowest_ionisation_energies": [3.9e-14, 4e-14]}, "kT = 10 eV": {"value": 1.7e-13, "with_the_methods'_highest_and_lowest_ionisation_energies": [1.7e-13, 1.7e-13]}}, "on_G₀W₀'s_levels": {"G₀W₀_levels_[binding_eV,kinetic_eV,electrons,make-up]": [[6.8, 48.2, 2, "50% Ru 4d, 44% C 2p"], [7.2, 60.2, 2, "83% Ru 4d"], [7.5, 59.4, 2, "79% Ru 4d"], [8.5, 47.3, 2, "49% C 2p, 46% Ru 4d"], [9.8, 39.1, 2, "73% C 2p, 22% Ru 4d"], [10.0, 42.5, 2, "62% C 2p, 32% Ru 4d"], [12.5, 28.9, 2, "52% C 2p, 44% H 1s"], [12.9, 33.6, 4, "78% C 2p"], [13.1, 36.9, 2, "78% C 2p"], [13.4, 31.5, 2, "72% C 2p, 20% H 1s"], [14.0, 34.3, 4, "66% C 2p, 26% H 1s"], [14.8, 28.7, 2, "60% C 2p, 26% H 1s"], [15.4, 25.2, 2, "64% C 2p, 29% H 1s"], [17.5, 27.3, 2, "52% C 2p, 28% H 1s"], [17.9, 36.5, 4, "48% C 2p, 26% C 2s"], [19.6, 34.3, 2, "37% C 2s, 35% H 1s"], [22.5, 42.4, 4, "54% C 2s, 29% C 2p"], [23.9, 36.7, 2, "60% C 2s, 28% H 1s"], [26.8, 39.9, 2, "61% C 2s, 24% C 2p"], [51.6, 60.1, 4, "98% Ru 4p", "DFT's"], [52.7, 59.3, 2, "97% Ru 4p", "DFT's"], [75.4, 37.4, 2, "95% Ru 4s", "DFT's"], [279.7, 435.5, 14, "99% C 1s", "DFT's"]], "BEB_cross_section_Å²": {"8 eV": 0.499, "10 eV": 1.96, "12 eV": 3.79, "15 eV": 6.97, "20 eV": 12.6, "30 eV": 20.2, "50 eV": 26.0, "70 eV": 26.9, "100 eV": 25.9, "200 eV": 20.3, "500 eV": 11.9, "1000 eV": 7.16}, "its_peak": {"eV": 69, "Å²": 26.9}, "BEB_rate_coefficient_for_Maxwellian_electrons_m³_per_s": {"kT = 2 eV": 2.2e-15, "kT = 3 eV": 1.2e-14, "kT = 5 eV": 5.4e-14, "kT = 10 eV": 2.2e-13}, "agreement": "Its first level, at 6.83 eV, is within 1% of ωB97M-V's vertical ionisation energy without its spin–orbit shift. Its peak is 18% above that on Hartree–Fock's levels, and its rate at kT = 3 eV is 47% above theirs."}, "in_ωB97M-V": {"dipole_moment_D": 0.87, "mean_polarisability_Å³": 16.7}, "atoms_in_ωB97X-D3(BJ)_Å": "Ru 0.000 0.000 0.000; C 0.171 2.079 -0.343; C -0.866 1.493 -1.168; C -1.878 0.974 -0.294; C -1.428 1.216 1.048; C -0.206 1.957 1.028; H 1.072 2.567 -0.716; H -0.886 1.486 -2.258; H -2.812 0.496 -0.584; H -1.951 0.894 1.950; H 0.345 2.323 1.893; C 1.655 -1.286 -0.949; C 0.221 -1.638 -1.209; H 2.219 -0.895 -1.806; H 1.768 -0.383 -0.158; H 2.247 -2.053 -0.428; H -0.093 -2.570 -0.710; H -0.116 -1.613 -2.253", "run_times": ["ωB97X-D3(BJ) relaxations of a neutral species, with its vibrations, and its single points in four functionals and with spin–orbit coupling, and its ions at that structure, its Hartree–Fock orbitals and its dipole in small fields, in PySCF (18 atoms): 2,284 s on 8 vCPUs (AMD EPYC).", "ωB97X-D3(BJ) single points of a neutral and its cation, with the neutral's Hartree–Fock orbitals and G0W0 levels, in PySCF (18 atoms): 189 s on 8 vCPUs (AMD EPYC)."]}